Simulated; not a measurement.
{"formula": "CmMnSbO", "space_group": "P4/nmm", "property": "refractive index and optical absorption", "method": {"name": "r²SCAN by independent particles, moved to HSE06's gap, without excitons, local fields, phonons or spin–orbit coupling", "program": "dft", "known_error": "We have no test on magnets, and in our tests on 54 other crystals with direct gaps over 1.2 eV, it missed the refractive index measured below the gap by 3% on average."}, "notes": ["Spin–orbit coupling, which is left out, may change the gap and this spectrum.", "HSE06 can hold up moments and open a false gap in a compound that is really a metal, as many with one d electron or a mixed valence are.", "The onsets share the error of HSE06's gap. We have no test on such magnets, and in our tests on four magnetic dioxides of actinides HSE06 missed the measured gap by 0.3 eV on average.", "The remaining notes are on the crystal's structure and ground state.", "Nearly all the compounds of Cm from which the hull is built are copies of like elements' compounds, so a missing competing phase is likelier than usual.", "r²SCAN can choose the wrong magnetic order, or give one to a crystal that really has none."], "caution": "Some of these results are doubtful; see the notes after them.", "structure": {"origin_choice": 2, "cell": {"a": 4.138, "c": 9.503}, "sites": [["Cm", "2c", 0.25, 0.25, 0.3833], ["Mn", "2a", 0.75, 0.25, 0], ["Sb", "2c", 0.25, 0.25, 0.8153], ["O", "2b", 0.75, 0.25, 0.5]], "relaxed_in": "r²SCAN", "starting_structure": "a guess, made by putting other elements into another crystal's structure, with its cell estimated from like compounds, by learned potentials and a fit to DFT's volumes"}, "values": {"refractive_index_at_long_wavelengths": 3.25, "electronic_permittivity": 10.6, "refractive_index_at_589_nm": 3.99, "refractive_index_at_589_nm_by_polarisation": {"across c": 3.97, "along c": 4.03}, "birefringence_at_long_wavelengths": 0.191, "birefringence_at_589_nm": 0.074, "abbe_number": null, "onset_of_direct_absorption_at_1_per_μm_eV": 1.35, "onset_above_band_gap_eV": 0.4, "onset_of_direct_absorption_at_10_per_μm_eV": 2.21, "direct_absorption_at_589_nm_per_μm": 6.3, "efficiency_of_an_ideal_solar_cell_0.5_μm_thick_by_direct_absorption_percent": 20.7}, "ground_state": {"method": "r²SCAN", "program": "dft", "energy_above_hull_meV_per_atom": 0, "magnetic_order": "antiferromagnetic", "kind_of_order_is_decided_in_this_method": false}, "notes_on_the_results": {"notes": ["Every transition is moved up by 0.42 eV, which makes the least direct gap 1.33 eV, as in HSE06. The band gap in HSE06 is 0.95 eV, and without phonons nothing is absorbed between the two.", "The transition across r²SCAN's least direct gap, at Γ, is allowed: its Kane energy 2|p|²/m is 1.15 eV, as a mean over polarisations (1.7 across c and 0.00 along c). That is summed over the 2 transitions within about 0.03 eV of the lowest. Another strong transition lies only 0.11 eV higher, and isn't counted.", "Some polarisation reaches 1 per μm at 1.33 eV, and at 1.74 eV all of them do, a spread of 0.41 eV. By axis, it is first reached at 1.34 eV across c and 1.74 eV along c.", "Up to 8 eV, the mean ε₂, smoothed by 0.1 eV, has peaks of 2.5 at 1.6 eV, 13 at 3.2 eV and 11 at 5.7 eV.", "Light of 589 nm lies above the direct gap, so the index there is the real part of a complex one, which we haven't tested and which can change fast with the wavelength. The mean index rises by 0.3904 from 656 to 486 nm, for an Abbe number of 7.7, which doesn't count, since the crystal absorbs at or near those wavelengths.", "Sunlight (AM1.5G) offers 50.9 mA/cm² above the band gap of 0.95 eV, of which a film 500 nm thick on a mirror, with no reflection at its front, absorbs 34.5 by direct transitions. With only the radiative loss of a perfect absorber with that gap, a film's efficiency would be 20.7%. With so indirect a gap a real film also absorbs with a phonon's help, as silicon does, and could be far more efficient.", "In a magnet one shift for all transitions is crude, and those within an ion's own shell, which colour many such crystals, are missing. Its magnetic order, with its orbitals, has less symmetry than the given structure, and so adds to any difference between polarisations. Domains, or warmth, would average that part out. With Cm, spin–orbit coupling could lower the edge by anything from almost nothing to about 1.2 eV, and no value from this spectrum is corrected for that. If p, d or f levels of Cm and Sb form a band edge, spin–orbit coupling mixes them, which can shrink the spread between polarisations. r²SCAN misplaces the f levels of Cm, so the transitions from or to them are unreliable.", "The order of its spins splits polarisations that the given structure makes alike, so the spread of the onsets is unsure, and the birefringence may owe something to that order.", "The remaining notes are on the crystal's structure and ground state.", "Without a U, the gap in r²SCAN of a compound with moments on an open d shell can be several times too narrow.", "Its orders lie further apart than couplings of spins could put them, mostly by their fillings of the 5f orbitals, so the order is in doubt."]}, "run_times": {"this_property": ["HSE06 single point with band energies (8 atoms, 75 k-points, bands at 5 k-points, spin-polarised): 3.5 min on 16 vCPUs (Intel Xeon).", "PBEsol+U single point (8 atoms, 18 k-points, spin-polarised): 12 s on 4 vCPUs (Intel Xeon).", "HSE06 single point (8 atoms, 75 k-points, spin-polarised): 2.8 min on 16 vCPUs (Intel Xeon).", "r²SCAN single point with independent-particle optics, 2 runs (8 atoms, 252 k-points, spin-polarised): 3.2 min (1 k-point for the optics, 46 empty bands) and 48 min (66 empty bands, k·p interpolation between the k-points) on 4 vCPUs (Intel Xeon).", "Together these used 5.1 vCPU-hours."]}}